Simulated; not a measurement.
{"material": "amorphous SiO₂/largely crystalline HfO₂ with an oxide layer of 75% Ca and 25% Ra", "family": "dipole layers between amorphous silica and largely crystalline hafnia", "design": {"dopant": "Ca", "codopant": "Ra", "share": 25}, "added_cations_1e14_per_cm2": {"Ca": 5.44, "Ra": 1.81}, "method": "Learned potentials made this structure. NEP89 quenched the two films, and PET-MAD relaxed them, and then, with every mass set to 25 u, melted the middle of the stack at 5000 K, held it at 3200 K for 4.5 ps, cooled it to 1400 K in 9 ps and then to 100 K, and relaxed it. r²SCAN at 500 eV (PAW, Γ point, dipole correction) then relaxed it for up to 12 steps, towards 0.12 eV/Å. Atoms tagged 0 stayed where the potentials put them, and those tagged 2 moved as one body. The undoped stacks' and crystalline oxides' values were calculated beforehand in the DFT code, with the same PAW files. A threshold shift is the vacuum step of a blank, which is the same stack with a layer of HfO₂, less this stack's.", "check_against_measurements": "This method missed its check: for six elements, differences between mean shifts were 0.32 V off, where 0.25 was allowed and predicting no change gives 0.44. That supports a large change's direction, and not its size. The other quantities are unchecked. No measured shift was compared for Ca. No measured shift was compared for Ra.", "limits": "There is no silicon channel, gate metal or fixed charge, and the layer was put at the interface by hand. The potentials have no explicit long-range electrostatics. PET-MAD's energies favour large dipoles more than r²SCAN's do, so it probably exaggerates differences between layers. The slab's free faces can set its gap. The melt's height is fixed by an assumed volume for each oxide, which the added thickness mostly repeats.", "note": "This is one small glass. Its step scatters from glass to glass by 0.6 to 1.2 V, depending on the layer, so only the mean of many is a prediction. A state's shares are as the DFT code divides it among the atoms, and another division would give other shares.", "zero_of_the_shifts": "The blank only adds HfO₂ to HfO₂, which should shift nothing, yet its vacuum step lies 0.26 ± 0.05 V from that of the stack with no layer, for an unknown cause. So the zero of these shifts is unsure by about that much, and those from the blank were mostly more negative than the measured ones.", "threshold_shift_of_all_cells_V": {"mean": -1.107, "standard_error": 0.083, "cells": 127, "mean_from_the_stack_with_no_layer": -0.846}, "r2SCAN": {"vacuum_step_hafnia_less_silica_eV": -0.856, "slab_gap_eV": 3.839, "highest_filled_state_shares": {"O": 0.95, "Si": 0.03, "Hf": 0.0, "Ca": 0.01, "Ra": 0.0}, "lowest_empty_state_shares": {"O": 0.41, "Si": 0.0, "Hf": 0.59, "Ca": 0.0, "Ra": 0.0}, "threshold_shift_V": -0.06, "largest_force_left_eV_per_angstrom": 0.679, "dopants": {"Ca": {"effective_coordination_number": 4.36, "oxygen_bond_angstrom": 2.305, "share_of_its_oxygens_on_Si": 0.74, "share_of_its_oxygens_on_Hf": 0.3}, "Ra": {"effective_coordination_number": 4.97, "oxygen_bond_angstrom": 2.831, "share_of_its_oxygens_on_Si": 0.55, "share_of_its_oxygens_on_Hf": 0.55}}, "Si_O_Si_bridges": 41, "oxygens_on_one_Si": 15, "O_O_bonds": 0}, "structure_from_the_learned_potentials": {"cell_angstrom": [10.5, 10.5, 29.0], "elements": "O O O O O O O O O O Si O O Si O Si O Si Si Si O O Si O Si Si O O O O O O O O O Si Si Si Si O O O O Si Si Si Si O O O O O O Si O Si Si Si O Si Si O O O Si O O O O O O O O O Hf O O Hf O O O O Hf Hf O Hf Hf O O O O O O O Hf Hf Hf O O O Hf O O O O Hf O O O O O Hf Hf O O O O Hf O O O Hf Hf O O Hf Hf O O O Hf O Hf O O Hf Hf O Hf O Hf O O O Ca O O Ra O O O Ca Ca Ra Ca Ca O Ca O O", "tags": "1111110101100110011011001100011111101000000011001010110101000101010000002122121222221111211211111221122111122212122222112121221122222111112122111111111111111111", "positions_angstrom": [[1.804, 8.571, 10.784], [3.532, 1.287, 11.988], [2.213, 4.582, 11.784], [1.357, 0.536, 9.759], [9.639, 3.206, 9.305], [9.12, 6.075, 13.381], [4.453, 9.65, 6.792], [6.186, 5.186, 13.519], [8.537, 1.467, 6.343], [9.935, 5.18, 11.095], [4.074, 2.041, 13.28], [7.376, 3.233, 5.03], [0.946, 4.693, 7.032], [5.612, 0.071, 14.907], [5.871, 0.058, 10.65], [6.876, 3.673, 8.954], [5.668, 2.308, 6.555], [6.889, 10.084, 11.987], [0.165, 1.833, 9.588], [7.638, 4.477, 6.071], [7.563, 4.728, 9.975], [6.913, 2.139, 9.473], [7.037, 1.801, 5.816], [3.736, 7.984, 8.851], [0.017, 0.206, 15.11], [0.722, 9.559, 10.103], [4.227, 7.091, 6.444], [0.634, 2.072, 6.624], [2.06, 8.692, 6.926], [2.123, 5.624, 14.287], [5.937, 10.11, 13.357], [3.428, 5.485, 9.537], [8.037, 0.72, 12.145], [10.275, 1.806, 11.221], [8.161, 3.791, 12.414], [10.15, 5.696, 7.056], [1.902, 4.352, 13.328], [1.544, 3.213, 7.362], [5.978, 0.838, 9.203], [6.539, 0.26, 5.439], [0.088, 8.867, 8.758], [5.784, 6.479, 8.421], [7.687, 3.846, 7.569], [4.573, 2.698, 7.681], [6.772, 3.709, 13.325], [4.521, 6.66, 9.506], [0.469, 8.68, 7.176], [9.09, 5.178, 5.931], [4.966, 7.194, 10.946], [5.279, 3.87, 8.596], [7.396, 8.639, 11.755], [10.352, 9.984, 6.4], [10.273, 0.283, 13.51], [9.654, 0.535, 12.034], [9.738, 0.863, 8.531], [9.499, 4.704, 12.679], [5.798, 6.813, 6.814], [9.218, 4.662, 9.728], [4.536, 1.378, 8.637], [9.944, 0.983, 6.93], [3.575, 8.362, 7.262], [9.898, 9.382, 15.853], [6.461, 5.6, 5.985], [0.268, 3.943, 13.419], [6.073, 9.755, 6.655], [5.464, 2.832, 12.772], [9.519, 5.755, 8.549], [6.605, 8.215, 6.503], [3.15, 3.108, 7.021], [6.627, 10.364, 8.071], [1.504, 2.949, 8.949], [10.481, 7.232, 6.659], [4.564, 1.362, 22.152], [7.891, 1.003, 18.116], [1.062, 8.084, 23.542], [1.059, 9.338, 21.959], [2.944, 3.147, 13.857], [6.311, 5.499, 22.441], [6.829, 0.627, 15.864], [1.064, 6.612, 22.154], [6.31, 4.124, 23.912], [8.058, 9.34, 21.959], [9.812, 5.501, 22.442], [4.564, 2.832, 23.543], [2.703, 4.032, 16.88], [1.2, 1.717, 19.925], [9.947, 9.759, 17.933], [6.495, 3.734, 17.087], [8.061, 6.615, 22.152], [1.553, 0.395, 15.558], [9.778, 1.018, 20.319], [1.065, 4.086, 21.962], [8.018, 6.032, 18.25], [5.979, 8.332, 19.078], [2.617, 4.569, 18.718], [1.125, 7.473, 19.602], [4.559, 1.45, 19.898], [2.814, 1.684, 23.969], [2.811, 4.125, 23.92], [9.497, 3.969, 16.729], [9.773, 4.81, 18.562], [9.807, 1.686, 23.969], [2.814, 6.936, 23.97], [6.413, 6.093, 20.349], [6.006, 2.914, 19.833], [8.006, 7.516, 19.595], [3.101, 2.846, 19.61], [6.311, 9.376, 23.917], [8.062, 1.367, 22.143], [4.562, 6.614, 22.15], [3.017, 8.27, 19.281], [9.809, 0.25, 22.442], [6.492, 4.59, 18.836], [6.31, 6.933, 23.969], [9.812, 6.935, 23.968], [4.568, 9.339, 21.957], [4.559, 4.087, 21.961], [2.811, 0.25, 22.442], [0.746, 3.447, 18.96], [8.101, 8.811, 17.903], [1.061, 1.362, 22.159], [4.524, 7.149, 19.918], [4.563, 8.084, 23.541], [9.785, 6.084, 20.228], [2.812, 9.377, 23.911], [8.062, 2.834, 23.538], [6.388, 9.97, 17.663], [6.373, 0.437, 20.341], [8.062, 4.092, 21.956], [6.316, 1.683, 23.966], [8.061, 8.084, 23.543], [9.81, 4.127, 23.913], [6.314, 0.247, 22.441], [4.582, 5.559, 18.535], [2.78, 0.479, 20.369], [7.999, 2.498, 16.372], [7.891, 1.785, 19.99], [1.044, 5.945, 18.243], [1.062, 2.835, 23.546], [8.358, 3.581, 19.257], [2.813, 5.497, 22.446], [9.807, 9.377, 23.914], [2.727, 5.964, 20.336], [0.937, 0.733, 18.228], [3.285, 3.233, 10.466], [0.946, 8.496, 17.786], [9.987, 9.731, 11.141], [0.007, 6.738, 15.431], [5.151, 9.396, 15.987], [4.454, 1.204, 14.649], [9.677, 1.42, 15.839], [2.783, 9.886, 17.349], [1.603, 6.325, 10.544], [4.534, 5.252, 15.544], [3.813, 9.452, 11.139], [1.076, 2.544, 16.448], [9.832, 8.585, 19.68], [6.991, 6.582, 11.917], [4.704, 0.478, 18.193], [7.313, 2.984, 14.647]]}, "structure_after_r2SCAN": {"cell_angstrom": [10.5, 10.5, 29.0], "elements": "O O O O O O O O O O Si O O Si O Si O Si Si Si O O Si O Si Si O O O O O O O O O Si Si Si Si O O O O Si Si Si Si O O O O O O Si O Si Si Si O Si Si O O O Si O O O O O O O O O Hf O O Hf O O O O Hf Hf O Hf Hf O O O O O O O Hf Hf Hf O O O Hf O O O O Hf O O O O O Hf Hf O O O O Hf O O O Hf Hf O O Hf Hf O O O Hf O Hf O O Hf Hf O Hf O Hf O O O Ca O O Ra O O O Ca Ca Ra Ca Ca O Ca O O", "tags": "1111110101100110011011001100011111101000000011001010110101000101010000002122121222221111211211111221122111122212122222112121221122222111112122111111111111111111", "positions_angstrom": [[1.636, 8.779, 10.948], [3.175, 1.71, 11.933], [1.793, 4.407, 11.465], [1.311, 0.557, 9.807], [9.652, 3.275, 9.358], [8.924, 6.326, 13.427], [4.453, 9.65, 6.792], [5.935, 5.565, 13.155], [8.537, 1.467, 6.343], [9.736, 5.375, 11.168], [3.812, 2.496, 13.162], [7.376, 3.233, 5.03], [0.946, 4.693, 7.032], [5.226, 0.52, 14.834], [5.718, 0.103, 10.644], [6.876, 3.673, 8.954], [5.668, 2.308, 6.555], [6.656, 10.321, 12.08], [0.151, 1.903, 9.604], [7.638, 4.477, 6.071], [7.539, 4.727, 9.967], [6.92, 2.13, 9.443], [7.037, 1.801, 5.816], [3.736, 7.984, 8.851], [-0.539, 0.806, 14.976], [0.545, 9.622, 10.119], [4.227, 7.091, 6.444], [0.634, 2.072, 6.624], [2.06, 8.692, 6.926], [1.881, 6.207, 13.38], [5.596, 10.559, 13.305], [3.585, 5.647, 9.849], [7.785, 1.002, 11.943], [10.206, 1.827, 11.22], [7.979, 4.003, 12.513], [10.15, 5.696, 7.056], [1.657, 4.646, 13.014], [1.544, 3.213, 7.362], [5.978, 0.838, 9.203], [6.539, 0.26, 5.439], [0.088, 8.867, 8.758], [5.784, 6.479, 8.421], [7.687, 3.846, 7.569], [4.573, 2.698, 7.681], [6.425, 4.062, 13.097], [4.651, 6.816, 9.586], [0.469, 8.68, 7.176], [9.09, 5.178, 5.931], [5.24, 7.473, 10.877], [5.279, 3.87, 8.596], [7.331, 8.948, 12.253], [10.352, 9.984, 6.4], [9.848, 0.244, 13.443], [9.376, 0.621, 11.936], [9.738, 0.863, 8.531], [9.295, 4.943, 12.752], [5.798, 6.813, 6.814], [9.202, 4.73, 9.776], [4.536, 1.378, 8.637], [9.944, 0.983, 6.93], [3.575, 8.362, 7.262], [9.283, 10.214, 15.979], [6.461, 5.6, 5.985], [0.1, 4.219, 13.49], [6.073, 9.755, 6.655], [5.144, 3.206, 12.4], [9.519, 5.755, 8.549], [6.605, 8.215, 6.503], [3.15, 3.108, 7.021], [6.627, 10.364, 8.071], [1.504, 2.949, 8.949], [10.481, 7.232, 6.659], [3.973, 2.017, 21.811], [7.472, 1.708, 17.882], [0.471, 8.738, 23.201], [0.468, 9.992, 21.618], [2.81, 3.698, 13.764], [5.72, 6.154, 22.1], [6.418, 1.092, 15.782], [0.473, 7.267, 21.813], [5.719, 4.779, 23.571], [7.467, 9.994, 21.618], [9.22, 6.156, 22.1], [3.973, 3.487, 23.202], [2.002, 4.973, 16.374], [0.625, 2.539, 19.588], [9.35, 10.563, 18.024], [5.986, 4.379, 16.778], [7.47, 7.27, 21.81], [1.007, 1.101, 15.335], [9.214, 1.593, 19.963], [0.474, 4.741, 21.621], [7.437, 6.751, 17.951], [5.374, 8.972, 18.874], [2.01, 5.334, 18.254], [0.562, 8.151, 19.381], [3.973, 2.238, 19.573], [2.222, 2.339, 23.628], [2.22, 4.78, 23.579], [8.952, 4.538, 16.42], [9.194, 5.551, 18.143], [9.216, 2.34, 23.628], [2.223, 7.591, 23.628], [5.828, 6.709, 20.058], [5.472, 3.637, 19.555], [7.48, 8.118, 19.446], [2.552, 3.562, 19.053], [5.72, 10.031, 23.576], [7.471, 2.022, 21.802], [3.971, 7.269, 21.809], [2.469, 8.95, 19.12], [9.218, 0.904, 22.101], [5.948, 5.286, 18.478], [5.719, 7.588, 23.627], [9.221, 7.59, 23.626], [3.977, 9.993, 21.616], [3.968, 4.742, 21.62], [2.22, 0.905, 22.1], [0.19, 4.305, 18.747], [7.545, 9.547, 17.938], [0.47, 2.017, 21.818], [3.942, 7.761, 19.604], [3.972, 8.738, 23.2], [9.165, 6.69, 19.94], [2.221, 10.031, 23.569], [7.471, 3.488, 23.197], [5.837, 10.618, 17.627], [5.805, 1.13, 19.958], [7.471, 4.746, 21.615], [5.725, 2.337, 23.625], [7.47, 8.739, 23.202], [9.219, 4.782, 23.572], [5.723, 0.902, 22.1], [4.019, 6.241, 18.156], [2.192, 1.265, 20.033], [7.499, 3.056, 16.138], [7.33, 2.548, 19.707], [0.409, 6.758, 17.862], [0.471, 3.49, 23.205], [7.818, 4.299, 18.932], [2.222, 6.152, 22.105], [9.216, 10.032, 23.573], [2.123, 6.579, 19.992], [0.326, 1.62, 17.907], [3.354, 3.486, 10.392], [0.418, 9.376, 17.762], [9.708, 9.822, 11.007], [-0.094, 7.737, 14.96], [4.692, 9.904, 15.923], [4.106, 1.666, 14.525], [9.111, 2.182, 15.188], [2.158, 10.737, 17.205], [1.814, 6.565, 10.912], [4.234, 5.849, 15.126], [3.325, 10.257, 10.875], [0.492, 3.366, 15.796], [9.278, 9.195, 19.627], [7.132, 6.922, 11.853], [4.136, 1.264, 17.897], [6.524, 3.343, 14.496]]}, "run_times": ["melt and quench of 2 cells with the learned potential PET-MAD, 64 runs (160 atoms): 3,443 to 6,582 s each on 4 vCPUs (AMD EPYC, Intel Xeon).", "r²SCAN relaxation, 127 runs (160 atoms): 231 to 2,718 s each on 16 vCPUs (AMD EPYC, Intel Xeon).", "HSE06 single point, 4 runs (160 atoms): 812 to 946 s each on 16 vCPUs (Intel Xeon)."]}